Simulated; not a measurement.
{"formula": "Ag2HgI4", "space_group": "P-42m", "property": "self-trapping of a carrier as a small polaron", "of": {"carrier": "electron"}, "method": {"name": "r²SCAN+rVV10 supercell at one k-point, searched from several distortions in PBEsol, with the carrier's self-interaction avoided by taking its energy from an orbital of the distorted, neutral cell and its forces from a run with a twentieth of it, and corrected for the cell's size", "program": "VASP 6.6.1, with our DFT code for the permittivities, and pydefect 0.10.1 for the correction", "known_error": "In 34 cases in oxides and halides, of which only three were free holes, it agreed with measurement on whether a carrier traps itself."}, "notes": ["A starting distortion around a single atom was calculated for Hg, and for no other element.", "The values leave out spin–orbit coupling.", "The remaining notes are on the crystal's structure and ground state.", "r²SCAN+rVV10 puts Cu's and Ag's filled d levels too high, so such a compound's gap is typically 1 to 2 eV too narrow, and can close.", "With spin–orbit coupling a gap in r²SCAN+rVV10 is usually too narrow, so it needn't be nearer the real one than the gap without."], "caution": "Some of these results are doubtful; see the notes after them.", "values": {"trapping_energy_eV": 0.0}, "structure": {"cell": {"a": 6.369, "c": 6.322}, "sites": [["Ag", "2e", 0.5, 0, 0], ["Hg", "1b", 0.5, 0.5, 0.5], ["I", "4n", 0.2319, 0.2319, 0.2668]], "relaxed_in": "r²SCAN+rVV10", "starting_structure": "a calculated one from the Materials Project"}, "ground_state": {"method": "r²SCAN+rVV10", "program": "our DFT code", "energy_above_hull_meV_per_atom": 9, "magnetic_order": "none"}, "notes_on_the_results": {"notes": ["The supercell has 56 atoms, and its images lie 12.7 Å apart. In that cell, at one mean-value k-point, away from Γ, VASP relaxed one starting distortion with PBEsol, and then with r²SCAN+rVV10 the lowest that stayed localised. In r²SCAN+rVV10, at that k-point, the undistorted cell's lowest empty orbital is 49% on I and 46% on Hg, counting only what lies within spheres about the atoms, which would miss much of it if it is s-like.", "No self-trapped electron was found. Held on a single Hg (one with 4 I neighbours), it costs 0.09 eV more than a free electron at the conduction-band bottom, and is on the verge of spreading out. So the trapping energy is given as 0, though that cost is within this method's error. A large polaron, wider than the cell, isn't ruled out.", "Another form of this crystal is 4 meV per atom lower, so this one may be unstable to a distortion that this supercell can't hold."]}, "run_times": {"this_property": ["Our DFT code, r²SCAN single point, 2 runs (7 atoms): 8 s (36 k-points) and 16 s (150 k-points) on 4 vCPUs (AMD EPYC).", "Our DFT code, r²SCAN single point with band energies, 2 runs (7 atoms, 36 k-points): 8 s (bands at 3 k-points) and 19 s (bands at 46 k-points) on 4 vCPUs (AMD EPYC).", "Our DFT code, r²SCAN DFPT Γ-point phonons, permittivity and Born charges with their ground state (7 atoms, 5×5×5 k-mesh, further k-points of its own for the field's response): 60 s on 16 vCPUs (Intel Xeon).", "pydefect, finite-size charge corrections, 2 runs: 2 to 3 s each on 4 vCPUs."]}}